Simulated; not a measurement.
{"formula": "CePdIn4", "space_group": "Cmcm", "property": "surface energy and work function", "of": {"face": "(0 1 0)", "terminations": ["half a plane of In, with In at 1.19 Å beneath it as cut", "half a plane of In, with In at 1.19 Å beneath it as cut"]}, "method": {"name": "r²SCAN on a slab", "program": "dft", "known_error": "In our r²SCAN tests on four faces of Fe and Ni, work functions were 0.25 to 1.0 eV too low, and Fe's mean surface energy matched measurement; other magnets' are untested."}, "notes": ["The slab was started in the crystal's magnetic order, and no other was tried at the face.", "Its f electrons can settle in other orbitals than the crystal's, which isn't checked directly. In our tests that moved a metal's surface energy by about 0.1 J/m², and made an oxide's far too high.", "The surface stress is rough: in our test on one face of a metal, it went from 0.8 to 1.9 N/m with the mesh and the thickness.", "The moments are sizes, for each element's outermost atoms, however deep those lie. Each is within a sphere whose radius is about 0.4 of its atom's shortest bond, so a change in that bond at the face changes the value by that alone.", "The cut leaves half of one plane on each side, and a face that ends in a whole plane can have very different values.", "The cut breaks 20.9 In–In (3.16 to 3.66 Å) and 17.9 Ce–In (3.19 to 3.55 Å) bonds per nm², for the two new faces together.", "The slab's two sides end in the same planes, but their atoms may lie differently, so its energy and stress are their means, and any pair of numbers has one for each.", "The slab is bare and stoichiometric. A learned potential (PET-OMat) chose its cut and starting positions, from which r²SCAN relaxed it, with its middle held. A reconstruction may have been missed, and no other thickness was tried.", "The remaining notes are on the crystal's structure and ground state.", "r²SCAN leaves the 4f electron of trivalent Ce at the Fermi level, which can make an insulator a metal. A partly filled 4f shell has several states in r²SCAN, and a calculation can end in one that is up to 0.1 eV per atom above the lowest.", "r²SCAN can give a metal moments that are too large, or that the real one lacks, and can choose the wrong order."], "caution": "The crystal's structure or ground state is in some doubt; see the notes after the results.", "structure": {"cell": {"a": 4.568, "b": 17.077, "c": 7.319}, "sites": [["Ce", "4c", 0, 0.3826, 0.25], ["Pd", "4c", 0, 0.724, 0.25], ["In", "4a", 0, 0, 0], ["In", "4c", 0, 0.5695, 0.25], ["In", "8f", 0, 0.184, 0.0476]], "relaxed_in": "r²SCAN", "starting_structure": "a calculated one from the Materials Project", "slab": {"atoms": 48, "thickness_A": 17.1, "surface_cell": {"a": 8.63, "b": 8.63, "gamma": 116.1}}}, "values": {"mean_surface_energy_J_per_m2": 0.88, "work_function_eV": [4.1, 4.24], "mean_tensile_surface_stress_averaged_over_directions_N_per_m": 0.9, "outer_atoms_move_out_from_slab_middle_A": [{"In": -0.3}, {"In": -0.23}], "moment_within_spheres_of_topmost_atoms_μB": [{"Ce": 1.1}, {"Ce": 1.1}], "their_moment_within_spheres_in_the_crystal_μB": [{"Ce": 1.05}, {"Ce": 1.05}]}, "ground_state": {"method": "r²SCAN", "program": "dft", "energy_above_hull_meV_per_atom": 0, "magnetic_order": "antiferromagnetic", "kind_of_order_is_decided_in_this_method": false}, "notes_on_the_results": {"notes": ["Another cut of this face gives 0.92 J/m², as the mean of its two sides.", "The remaining notes are on the crystal's structure and ground state.", "The magnetic order is undecided, since the states that were compared may fill their orbitals differently."]}, "run_times": {"this_property": ["The learned potential PET-OMat, first guess at the structure, which DFT may not use (24 atoms): 14 s on 4 vCPUs (AMD EPYC).", "The learned potential PET-OMat, screening and relaxations of candidate slabs, 3 runs (at most 96 atoms): from 73 s (1 face) to 5.1 min (12 faces) on 16 vCPUs, summing to 8.2 min.", "r²SCAN relaxation in a fixed cell, 6 runs (spin-polarised, cell with vacuum): from 10 min to 17 min (both of those: 48 atoms, 20 k-points, 6 steps) on 16 vCPUs (AMD EPYC), summing to 84 min.", "r²SCAN single point, 7 runs (spin-polarised): from 4.2 min (24 atoms, 378 k-points) to 33 min (48 atoms, 42 k-points, cell with vacuum) on 16 vCPUs, summing to 1.8 h.", "r²SCAN single point (24 atoms, 392 k-points, spin-polarised): 14 s on one H100 GPU.", "r²SCAN single point (48 atoms, 42 k-points, spin-polarised, cell with vacuum): 6.9 min on 32 vCPUs (AMD EPYC).", "Together these used 57 vCPU-hours and 14 s of an H100.", "These runs were for 6 cuts of its faces together."]}}